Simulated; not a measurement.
{"formula": "Pt2PdSn", "space_group": "P4/mmm", "property": "optical response and colour of a metal", "method": {"name": "r²SCAN", "program": "dft", "known_error": "In our tests on 21 metals, its reflectance near 633 nm missed the measured one by 4 percentage points in the median, but by 19 to 28 in copper, TiN and AuAl₂, and in an earlier test by 38 in VN."}, "notes": ["The spectrum is that of independent particles, without local fields or spin–orbit coupling. The free electrons' damping isn't calculated, but taken as 0.1 eV. The transitions between bands are smeared by 0.1 eV, and their lifetimes, which would smooth peaks and dips, are left out.", "A reflectance is a flat surface's at normal incidence, and the colour is that of its mirror reflection in daylight. They and ε are means over polarisations. The film is free-standing and has that mean ε, and the sunlight is AM1.5G. The sphere is far smaller than the wavelength, and a value for a range is a mean over photon energy.", "The lowest plasmon is taken as the first energy at which ε₁ rises through zero with an ε₂ under 2, or under 5 if that zero is sharp. The strongest peak of energy loss can lie far higher. Over 8 eV ε₁ often grazes zero, so the plasmon can be many eV wide, and another zero could have counted. Its energy hasn't been tested against measurement."], "structure": {"cell": {"a": 4.014, "c": 4.016}, "sites": [["Pt", "2e", 0, 0.5, 0.5], ["Pd", "1a", 0, 0, 0], ["Sn", "1c", 0.5, 0.5, 0]], "relaxed_in": "r²SCAN", "starting_structure": "a calculated one from the Alexandria database"}, "values": {"unscreened_plasma_energy_of_free_electrons_eV": 2.36, "least_unscreened_plasma_energy_over_polarisations_eV": 2.13, "polarisation_of_plasmon_and_onset": "across c", "lowest_plasmon_eV": 19.55, "interband_onset_eV": null, "reflectance_percent": {"450 nm": 61, "550 nm": 63, "633 nm": 66, "650 nm": 65}, "permittivity_at_633_nm": {"ε1": -2.0, "ε2": 43}, "interband_ε2": {"0.5 eV": 13, "0.75 eV": 19, "1 eV": 26, "1.25 eV": 34, "1.5 eV": 45, "2 eV": 40, "3 eV": 16, "5 eV": 7.1}, "plasmonic_quality_−ε1/ε2_at_633_nm": 0.05, "colour_CIELAB": {"L*": 84, "a*": 2, "b*": 2, "C*": 3}, "sunlight_absorbed_by_an_opaque_piece_percent": 40, "daylight_through_a_10_nm_film_percent": 13, "width_of_hyperbolic_range_eV": 0.0, "absorption_of_a_small_sphere_in_water_um2_per_um3": {"400 to 700 nm": 11, "700 to 1350 nm": 2.1}, "mean_interband_ε2_from_800_to_2500_nm": 28}, "ground_state": {"method": "r²SCAN", "program": "dft", "energy_above_hull_meV_per_atom": 0, "magnetic_order": "none"}, "notes_on_the_results": {"notes": ["The free electrons' plasma energy is 2.36 eV (2.5 across c and 2.1 along c). The plasmon is given for light polarised across c, where the crystal conducts best. That polarisation's ε₁ first rises through zero at 0.35 eV, but with an ε₂ of 22 that is too damped to count as a plasmon. The lowest zero that is sharp, or has little loss, is the plasmon at 19.55 eV.", "Up to 8 eV, the mean ε₂ of the transitions between bands has a local peak of 50 at 1.6 eV. For light polarised across c, the ε₂ of the transitions between bands is already over 1 at 0.3 eV, the lowest energy that is looked at, so no onset is given. A clear window, in which it stays under 1 just above the plasmon, is looked for only where the plasmon lies under 5 eV.", "At 633 nm, by axis, ε is 4.2 + 41i across c and −14 + 48i along c. Depending on the polarisation, it reflects 63% across c and 72% along c, a contrast of 8 points by the unrounded values.", "The absorption of a small sphere of it in water has no strong, clear peak between 0.5 and 5 eV, but rises to 61 μm² per μm³ by 5 eV. The sphere's plasmon needs ε₁ near −3.5 and a small ε₂.", "From 4.63 eV to 5.24 eV, ε₁ is negative for one polarisation and positive for another, and that is the widest of several such stretches. But to count as hyperbolic it has to be larger in size than ε₂ in both, and no such range is 0.05 eV wide. Within that stretch it comes nearest at 4.92 eV, where ε is −0.70 + 7.4i across c and 0.71 + 6.9i along c."]}, "run_times": {"this_property": ["r²SCAN single point with independent-particle optics (4 atoms, 896 k-points, 36 empty bands, k·p interpolation between the k-points): 8.0 min on 4 vCPUs (AMD EPYC)."]}}